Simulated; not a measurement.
{"formula": "C13H18N4O3S", "space_group": "P-1", "property": "spin–orbit splittings at the band edges", "method": {"name": "r²SCAN with spin–orbit coupling", "program": "dft", "known_error": "In our tests on 11 semiconductors with no atom heavier than tellurium, r²SCAN's split-off energies were typically 5% under the measured ones (in Carrier and Wei, arXiv:cond-mat/0403409), while its gaps are usually too narrow, and its spin splittings have had only one test against measurement (Sakano et al., arXiv:1205.3005)."}, "notes": ["The bands, and so the gap, were made self-consistent with spin–orbit coupling, with no atom moved.", "The crystal has an inversion, which with time reversal keeps every level twofold, so no band's spins are split.", "Coordinates of k are in the reciprocal axes of the conventional cell.", "The remaining notes are on the crystal's structure and ground state.", "In a crystal of molecules, the gap in r²SCAN+rVV10 was typically 35 to 45% narrower than by G₀W₀ in our tests."], "structure": {"cell": {"a": 7.754, "b": 8.027, "c": 12.025, "alpha": 81.36, "beta": 74.3, "gamma": 82.77}, "sites": [["C", "2i", 0.0252, 0.3897, 0.2103], ["C", "2i", 0.0378, 0.1496, 0.8594], ["C", "2i", 0.1364, 0.6961, 0.7732], ["C", "2i", 0.1948, 0.2141, 0.8855], ["C", "2i", 0.2093, 0.6874, 0.8689], ["C", "2i", 0.2206, 0.7899, 0.6688], ["C", "2i", 0.3125, 0.9717, 0.3631], ["C", "2i", 0.3211, 0.4843, 0.3672], ["C", "2i", 0.327, 0.0712, 0.1541], ["C", "2i", 0.3602, 0.7665, 0.8616], ["C", "2i", 0.3717, 0.87, 0.6601], ["C", "2i", 0.4475, 0.8596, 0.756], ["C", "2i", 0.4503, 0.3539, 0.7771], ["H", "2i", -0.0103, 0.4169, 0.386], ["H", "2i", 0.0388, 0.748, 0.1819], ["H", "2i", 0.0526, 0.9012, 0.0596], ["H", "2i", 0.0839, 0.0502, 0.8027], ["H", "2i", 0.1468, 0.6144, 0.95], ["H", "2i", 0.1544, 0.3083, 0.9466], ["H", "2i", 0.1658, 0.8035, 0.5935], ["H", "2i", 0.1873, 0.0431, 0.1855], ["H", "2i", 0.2035, 0.91, 0.3498], ["H", "2i", 0.2822, 0.5324, 0.2024], ["H", "2i", 0.2562, 0.0573, 0.4296], ["H", "2i", 0.2813, 0.1116, 0.9187], ["H", "2i", 0.3296, 0.1972, 0.1055], ["H", "2i", 0.4049, 0.8739, 0.3955], ["H", "2i", 0.399, 0.9786, 0.0955], ["H", "2i", 0.4116, 0.754, 0.9379], ["H", "2i", 0.432, 0.9423, 0.5786], ["H", "2i", 0.4523, 0.4391, 0.607], ["O", "2i", 0.1171, 0.4468, 0.1146], ["O", "2i", 0.2988, 0.2941, 0.7753], ["O", "2i", 0.4843, 0.6634, 0.1401], ["N", "2i", 0.0812, 0.3988, 0.3088], ["N", "2i", 0.2309, 0.4858, 0.2877], ["N", "2i", 0.4016, 0.0636, 0.2534], ["N", "2i", 0.477, 0.5634, 0.3317], ["S", "2i", 0.2526, 0.3938, 0.506]], "relaxed_in": "r²SCAN+rVV10", "starting_structure": "a measured one from the Crystallography Open Database"}, "values": {"r²SCAN_gap_without_the_coupling_eV": 2.64, "r²SCAN_gap_with_the_coupling_eV": 2.64, "valence_top_at": "zone-boundary point k = (0.5, 0, 0.5)", "conduction_bottom_at": "near k = (0.52, 0.25, 0.35)", "valence_spin_splitting_meV": 0, "valence_spin_splitting_coefficient_α_eV_Å": 0, "conduction_spin_splitting_meV": 0, "conduction_spin_splitting_coefficient_α_eV_Å": 0}, "ground_state": {"method": "r²SCAN+rVV10", "program": "dft", "energy_above_hull_meV_per_atom": 192, "magnetic_order": "none"}, "notes_on_the_results": {"notes": ["Without the coupling, neither edge is a threefold level that lies clear of the other bands, so no split-off energy is given."]}, "run_times": {"this_property": ["r²SCAN single point, 2 runs (78 atoms): 13 s (18 k-points) and 24 s (60 k-points) on 16 vCPUs (Intel Xeon).", "r²SCAN single point with band energies, 3 runs (78 atoms, 18 k-points): from 12 s (bands at 30 k-points) to 76 s (bands at 87 k-points) on 16 vCPUs, summing to 2.0 min.", "r²SCAN+SOC single point with band energies (78 atoms, 18 k-points, with a search for the band edges over many further k-points): 58 s on 16 vCPUs (Intel Xeon).", "Together these used 58 vCPU-minutes."]}}